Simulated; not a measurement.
{"formula": "EuIn2As2", "space_group": "P6_3/mmc", "property": "a calculation that gave no result", "of": "relaxed structure and ground state", "method": {"name": "rev-vdW-DF2", "program": "VASP 6.6.1", "in_general": "The crystal is relaxed with density functional theory in VASP, a plane-wave PAW code, using rev-vdW-DF2, a nonlocal van der Waals functional, with spin. DFT starts from a learned potential's guess (PET-MAD or PET-OMat) where that lies near the starting structure, and from the starting structure too where the guess goes far. A few collinear magnetic orders are tried wherever a moment survives, and the relaxation keeps the starting symmetry unless such an order lowers it. All this is at 0 K, for perfectly ordered crystals, without zero-point energy, spin–orbit coupling or a Hubbard U. VASP gives the energies, forces and stresses, and our own optimiser moves the atoms and the cell, with the stress corrected for the finite cutoff."}, "notes": ["Its times may leave out other runs that it had begun."], "structure": {"relaxed_in": null, "starting_structure": "a measured one from the Crystallography Open Database", "before_relaxation": {"space_group": "P6_3/mmc", "cell": {"a": 4.207, "c": 17.889}, "sites": [["Eu", "2a", 0, 0, 0], ["In", "4f", "1/3", "2/3", 0.1727], ["As", "4f", "1/3", "2/3", 0.6075]]}}, "notes_on_the_results": {"notes": ["The electrons did not reach self-consistency."]}, "run_times": {"this_calculation": ["VASP, rev-vdW-DF2 single point, 6 runs (10 atoms, spin-polarised): from 1.8 min (25 k-points, light settings) to 14 min (400 k-points) on 16 vCPUs, summing to 40 min.", "VASP, rev-vdW-DF2 single point, 7 runs (spin-polarised): from 10 min (20 atoms, 64 k-points, light settings) to 2.0 h (40 atoms, 32 k-points, light settings) on 32 vCPUs (AMD EPYC), summing to 5.6 h.", "The learned potential PET-OMat, finite-difference Hessian to precondition DFT's relaxation (10 atoms): 9 s on 4 vCPUs (Intel Xeon).", "VASP, rev-vdW-DF2 relaxation (10 atoms, 98 k-points, spin-polarised, 4 steps): 13 min on 16 vCPUs (Intel Xeon).", "VASP, rev-vdW-DF2 single point with band energies, with its SCF unconverged, 2 runs (10 atoms, 400 k-points, spin-polarised): 56 min to 2.8 h each on 16 vCPUs (AMD EPYC).", "VASP, check of an input that wasn't run, unfinished: 2 s on 16 vCPUs (AMD EPYC).", "Together these used 254 vCPU-hours."]}}